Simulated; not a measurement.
{"formula": "Ag2InBS4", "space_group": "I-4", "property": "Seebeck coefficient against doping and temperature", "of": {"carriers": "holes"}, "method": {"name": "Boltzmann equation at a constant relaxation time, on HSE06's bands with spin–orbit coupling, as our own script fitted them to its levels and r²SCAN's", "program": "The DFT code and BoltzTraP2 26.3.1", "known_error": "In our only tests with gaps over 1 eV in r²SCAN, on three oxides and TiCoSb, whose gaps reach 2.2 eV, it fell short of all 14 measured coefficients, typically by a third."}, "notes": ["BoltzTraP2 interpolated the bands from 207 k-points that symmetry leaves distinct, and misses further points near the edges by about 1 meV.", "Each mass is that of one parabolic band with as many holes and the same conductivity or Seebeck coefficient.", "The values without an axis are for grains of all orientations side by side.", "While one sign of carrier conducts, the coefficient depends on how the relaxation time changes with energy, and not on its length. The second set of values has scattering in proportion to the density of states, which in doped crystals missed measurements by more, nearly always falling short, and sometimes had the wrong sign.", "Doping only moves the Fermi level in the static crystal's bands, which is crude at 10²¹ per cm³. Phonon drag and polarons are left out, and whether the crystal can be so doped or so heated isn't calculated.", "The remaining notes are on the crystal's structure and ground state.", "r²SCAN puts Cu's and Ag's filled d levels too high, so such a compound's gap is typically 0.6 to 1.1 eV too narrow, and can close."], "values": {"net_doping_per_cm3": [1e+18, 1e+19, 1e+20, 1e+21], "seebeck_coefficient_microvolt_per_K": {"300 K": [587, 390, 206, 84], "600 K": [706, 508, 314, 148], "900 K": [764, 566, 369, 183]}, "seebeck_coefficient_with_scattering_by_density_of_states_microvolt_per_K": {"300 K": [498, 304, 130, 14], "600 K": [614, 416, 225, 76], "900 K": [686, 488, 293, 125]}, "seebeck_coefficient_by_axis_microvolt_per_K": {"a": {"300 K": [592, 395, 212, 90], "600 K": [712, 514, 320, 151], "900 K": [767, 569, 372, 183]}, "c": {"300 K": [566, 369, 181, 35], "600 K": [667, 469, 275, 121], "900 K": [742, 544, 349, 178]}}, "conductivity_over_relaxation_time_1e18_per_ohm_m_s": {"300 K": [0.032, 0.31, 3.0, 22], "600 K": [0.024, 0.24, 2.4, 20], "900 K": [0.02, 0.2, 1.9, 17]}, "conductivity_over_relaxation_time_by_axis_1e18_per_ohm_m_s": {"a": {"300 K": [0.039, 0.38, 3.7, 30], "600 K": [0.031, 0.31, 3.1, 26], "900 K": [0.026, 0.26, 2.6, 23]}, "c": {"300 K": [0.018, 0.18, 1.6, 7.4], "600 K": [0.01, 0.1, 0.98, 6.4], "900 K": [0.0073, 0.073, 0.71, 5.7]}}, "fermi_level_below_the_valence_band_top_eV": {"300 K": [-0.11, -0.04, 0.02, 0.14], "600 K": [-0.29, -0.17, -0.04, 0.11], "900 K": [-0.49, -0.32, -0.13, 0.07]}, "conductivity_mass_in_electron_masses": {"300 K": [0.89, 0.9, 0.93, 1.3], "600 K": [1.2, 1.2, 1.2, 1.4], "900 K": [1.4, 1.4, 1.4, 1.6]}, "seebeck_mass_in_electron_masses": {"300 K": [2.1, 2.1, 2.2, 2.9], "600 K": [2.6, 2.6, 2.6, 3.0], "900 K": [2.7, 2.7, 2.7, 2.8]}, "highest_power_factor_over_relaxation_time_1e10_W_per_m_K2_s": {"300 K": 16, "600 K": 43, "900 K": 58}, "doping_at_that_power_factor_per_cm3": {"300 K": 1e+21, "600 K": 1e+21, "900 K": 1e+21}, "seebeck_coefficient_at_that_power_factor_microvolt_per_K": {"300 K": 84, "600 K": 148, "900 K": 183}, "with_a_coefficient_of_at_least_100_microvolt_per_K": {"highest_power_factor_over_relaxation_time_1e10_W_per_m_K2_s": {"300 K": 15}, "doping_at_that_power_factor_per_cm3": {"300 K": 6e+20}, "seebeck_coefficient_at_that_power_factor_microvolt_per_K": {"300 K": 101}}, "gap_of_these_bands_eV": 2.14}, "structure": {"cell": {"a": 5.657, "c": 10.108}, "sites": [["Ag", "2a", 0, 0, 0], ["Ag", "2c", 0, 0.5, 0.25], ["In", "2b", 0, 0, 0.5], ["B", "2d", 0, 0.5, 0.75], ["S", "8g", 0.1993, 0.2954, 0.6437]], "relaxed_in": "r²SCAN", "starting_structure": "a calculated one, made by putting other elements into a structure from the Materials Project or the Crystallography Open Database and relaxing it with the learned potential PET-OMat"}, "ground_state": {"method": "r²SCAN", "program": "dft", "energy_above_hull_meV_per_atom": 23, "magnetic_order": "none"}, "notes_on_the_results": {"notes": ["The bands are r²SCAN's, corrected by a fit to HSE06's own levels at 49 k-points. Near the edges the fit misses a point that is left out of it by about 2 meV, on average.", "The bands have a gap of 2.14 eV, against a gap of 1.45 eV in r²SCAN with spin–orbit coupling.", "Within 0.3 eV of their top, the valence bands have maxima at a point near k = (0.56, 0.01, 0.01) (4 valleys, in one spin–orbit branch) and at a point near k = (0.56, 0.01, 0.01) (4 valleys, in one spin–orbit branch, 0.02 eV lower). Here k is in the reciprocal axes of the conventional cell. Valleys with a barrier of under 15 meV between them count as one. Where the coupling parts the spins, a valley that is named for a point may lie beside it.", "The highest power factor is sought among the dopings of 10¹⁷ to 10²¹ per cm³ that give the coefficient the carriers' own sign, and leave the Fermi level within 0.5 eV of the gap. At 300, 600 and 900 K it is still rising at one of those limits. At 300 K its coefficient is under 100 μV/K in size, so the carriers' own conduction of heat would leave a poor thermoelectric."]}, "run_times": {"this_property": ["r²SCAN+SOC single point with band energies, 3 runs (8 atoms, 4×4×4 k-mesh): from 12 s (bands at 39 k-points) to 27 s (bands at 157 k-points) on 16 vCPUs (AMD EPYC), summing to 51 s.", "r²SCAN+SOC single point with band energies, 3 runs (8 atoms, 4×4×4 k-mesh): from 13 s (bands at 3 k-points) to 18 s (bands at 8 k-points) on 4 vCPUs (AMD EPYC), summing to 48 s.", "Gaussian-process model of a hybrid's correction to the bands, 3 runs: 1 s each on 4 vCPUs (Intel Xeon), summing to 3 s.", "HSE06+SOC single point with band energies, 2 runs (8 atoms, 32 k-points, light settings): 80 s (bands at 18 k-points) and 93 s (bands at 23 k-points) on 16 vCPUs (AMD EPYC).", "BoltzTraP2, band interpolation and Boltzmann transport (8 atoms, 10 bands, 207 irreducible k-points): 5 s on 4 vCPUs (Intel Xeon).", "BoltzTraP2, band interpolation and search for valleys (8 atoms, 10 bands, 207 irreducible k-points): 4 s on 4 vCPUs (Intel Xeon).", "Together these used 64 vCPU-minutes."]}}